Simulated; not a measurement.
{"property": "adsorption energy", "adsorbate": "CO", "adsorbate_name": "carbon monoxide", "adsorbate_formula": "CO", "surface": "bare amorphous HfO₂", "series": ["Adsorption of CO on bare HfO₂, changing its form and face", "Adsorption of CO on amorphous HfO₂, changing how the surface is ended"], "definition": "The energy of the slab with one adsorbate, less those of the relaxed clean slab and the free adsorbate, so that a negative one means binding. It has no zero-point, thermal or spin–orbit term.", "method": "Plane-wave PAW DFT, with a dipole correction and Gaussian smearing of 0.01 eV, extrapolated to none. r²SCAN+rVV10 relaxed the slabs at a cutoff of 570 eV with the Γ point. rev-vdW-DF2, RPBE-D3, HSE06-D3 and ωB97M-V are self-consistent single points on those structures, at 510 eV (570 for ωB97M-V). D3 is the dftd3 library's, with zero damping for RPBE and Becke–Johnson damping for HSE06. The free adsorbate is in a box, at Γ. The DFT code's cutoffs are the middle of a smooth edge, and its single points have its search for lower electronic states. The slab's runs have no spin, and that with the adsorbate was tested for a magnetic state.", "slab": "The slab was cut from a glass that the learned potential PET-MAD-S 1.6 quenched from the melt, and that r²SCAN+rVV10 relaxed to zero stress. Its lower part is held, and carries three split water molecules. That potential placed the water, and annealed the slab, and r²SCAN+rVV10 then chose among several forms. Its cell has 59 O, 28 Hf and 6 H, and one adsorbate on one side, which is 0.84 per nm².", "search": "The learned potential PET-MAD with D3 proposed poses from 80 starts and 24 further moves. DFT took a few steps in 10 trials, and went on to relax 5. The search was for the whole molecule, and didn't look for its reactions, whose products may lie much lower. Starts were put in contact, so a barrier may lie between the gas and a structure here.", "known_errors": "Against 25 measured energies of small molecules on bare MgO, TiO₂ and ZnO, r²SCAN+rVV10 passed our check. It missed them by 0.12 eV on average (20% of their mean), always binding too strongly, and changes between like cases by 0.08 eV (23%). The other methods' errors in the energies were 9% in rev-vdW-DF2, 17% in RPBE-D3, 24% in HSE06-D3 and 19% in ωB97M-V. None of those faces was a glass, so this case counts as unchecked. In 76 adsorptions of molecules on silicon and, less often, its oxide and nitride, mostly weak ones, the mean differences from our values corrected to CCSD(T) were 8% (0.05 eV) for r²SCAN+rVV10, 10% for rev-vdW-DF2, 12% for ωB97M-V, 15% for RPBE-D3 and 17% for HSE06-D3. In 70 random cases, two searches that were at least as thorough as this one differed by over 0.05 eV in five (by up to 1.2 eV, or about 50%), and in a sixth only one of them found a minimum with the molecule whole. So a lower structure is missed in a few per cent or more. In 25 cases, 1.3 to 2 times the area moved the energy by 0.02 eV on average (1%), and 0.19 at most. In 27 cases on nine crystalline faces, a slab half as thick again moved it by 0.01 eV on average (1%) and 0.08 at most, but on rutile TiO₂(110) the thickness moved it by up to 0.3 eV (12%). ", "notes": ["This is one patch of 1.2 nm² of one glass, whose sites differ from each other and from other patches'."], "adsorption_energy_eV": {"r²SCAN+rVV10": -0.82, "rev-vdW-DF2": -0.72, "RPBE-D3": -0.59, "HSE06-D3": -0.75, "ωB97M-V": -0.71}, "agreement": "The 5 functionals agree on the sign. They span 0.23 eV, or 28% of r²SCAN+rVV10's value.", "log10_of_the_desorption_rate_per_s": {"about": "Only an estimate, which takes the binding energy for the barrier. Its prefactor of 1e15 per second is assumed, and could be off by two or three powers of ten. Each 0.1 eV of error in the energy is about another, and r²SCAN+rVV10 mostly binds too strongly, so the true rate is probably higher, and may lie outside the range. A reaction may come first.", "150 °C": {"r²SCAN+rVV10": 5, "range_over_the_functionals": [5, 8]}, "300 °C": {"r²SCAN+rVV10": 8, "range_over_the_functionals": [8, 10]}}, "in_r²SCAN+rVV10": {"geometry": {"about": "A bond here is a distance within 0.4 Å of the sum of two covalent radii, or 0.3 Å with H.", "binding": "Its C is bonded to 1 Hf of the surface.", "bonds_to_the_surface": {"adsorbate C to surface Hf (which had bonds to 6 O)": {"ang": [2.48], "bond_index_ICOBI": [0.36]}}, "height_of_its_lowest_C_over_the_outermost_O_ang": 0.35, "its_most_changed_bonds_free_and_adsorbed_ang": {"C–O": [[1.126, 1.123]]}, "largest_move_in_the_slab_but_for_H_ang": {"O": 0.1}, "shortest_distance_to_its_periodic_images_ang": 10.7}, "parts_of_the_energy_eV": {"straining_the_slab": 0.06, "straining_the_adsorbate": 0.0, "joining_the_two_in_those_shapes": -0.88}, "rVV10's_term_within_the_whole_eV": -0.14, "bader_charges_e": {"net_on_the_adsorbate's_atoms": -0.01, "at_its_closest_bonds_before_and_after": {"adsorbate C": [1.21, 1.14], "surface Hf (which had bonds to 6 O)": [2.65, 2.65]}}, "dipole_of_the_free_adsorbate_debye": 0.18, "shift_of_the_vacuum_level_on_adsorption_eV": -0.15, "vibrations": {"about": "Harmonic and unscaled. The slab is fixed. Modes against the surface are rough, and those under 100 cm⁻¹ aren't listed.", "free_per_cm": [2196], "adsorbed_per_cm": [2221, 316, 305, 191], "change_of_zero_point_energy_on_adsorption_eV": 0.06}, "other_relaxed_structures": [{"binding": "Its C is bonded to 1 Hf of the surface.", "closest_bonds": ["adsorbate C to surface Hf (which had bonds to 5 O), 2.50 Å"], "energy_from_the_same_zero_eV": -0.79}, {"binding": "Its O is bonded to 1 Hf of the surface.", "closest_bonds": ["adsorbate O to surface Hf (which had bonds to 5 O), 2.46 Å"], "energy_from_the_same_zero_eV": -0.45}], "structure": {"about": "In Å, from the slab's nearest atom, with z along the outward normal.", "cell_ang": [[11.045, 0.0, 0.0], [-0.301, 10.819, 0.0], [0.0, 0.0, 28.0]], "adsorbate": ["C 0.19 -0.42 2.44", "O 0.10 -0.60 3.54"], "nearest_atoms_of_the_slab": ["Hf 0.00 0.00 0.00", "O 2.69 -0.42 2.09", "O -0.35 -2.04 0.00", "O -1.02 1.71 0.72", "O 1.88 -0.31 -0.50", "O 1.51 -3.42 1.58", "O 1.51 2.06 0.52", "Hf 3.07 -2.20 1.23", "Hf 3.18 0.91 0.71", "O -1.96 -0.17 -0.90"]}}, "orbital_levels_from_the_vacuum_eV": {"about": "A thin slab's edges differ from a thick crystal's, and may be those of either face. An empty level within 1.2 eV of the vacuum is left out.", "r²SCAN+rVV10": {"clean_slab_over_the_whole_zone": {"highest_filled": -7.07, "lowest_empty": -2.8}, "free_adsorbate": {"highest_filled": -9.43, "lowest_empty": -1.61}, "with_the_adsorbate_on_the_mesh": {"highest_filled": -6.95, "lowest_empty": -3.06, "shares_of_those_on_the_adsorbate": [0.0, 0.63]}}, "HSE06": {"clean_slab_over_the_whole_zone": {"highest_filled": -7.76, "lowest_empty": -2.43}, "free_adsorbate": {"highest_filled": -10.32}, "with_the_adsorbate_on_the_mesh": {"highest_filled": -7.65, "lowest_empty": -2.57, "shares_of_those_on_the_adsorbate": [0.0, 0.59]}}}, "runs_below": "They are those on the slab with its adsorbate, and any that ran out of memory. The references' had like inputs, and are left out with their warnings. The first steps were stopped after six on purpose, which the DFT code can call a failure.", "run_times": ["search for poses with the learned potential PET-MAD-S 1.6.0 and D3 (95 atoms): 997 s on 16 vCPUs (AMD EPYC).", "r²SCAN+rVV10 first steps from several poses in the DFT code, 3 runs (95 atoms): 223 to 975 s each on 8 vCPUs (AMD EPYC, Intel Xeon).", "r²SCAN+rVV10 relaxation, 4 runs (95 atoms): 99 to 320 s each on 8 vCPUs (Intel Xeon).", "r²SCAN+rVV10 forces at displaced structures, for vibrations, in the DFT code (95 atoms): 519 s on 8 vCPUs (Intel Xeon).", "r²SCAN+rVV10 single point, 3 runs (95 atoms): 163 to 340 s each on 8 vCPUs (AMD EPYC, Intel Xeon).", "rev-vdW-DF2 and RPBE single points (95 atoms): 41 s on 8 vCPUs (AMD EPYC).", "HSE06 single point (95 atoms): 485 s on 8 vCPUs (AMD EPYC).", "ωB97M-V single point (95 atoms): 2,515 s on 8 vCPUs (AMD EPYC)."]}